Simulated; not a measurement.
{"material": "amorphous Ba₀.₈Ga₀.₂O₀.₉₄N₀.₁ on GaN", "family": "amorphous insulators on GaN and silicon carbide", "design": {"channel": "GaN", "host": "Ba", "guest": "Ga", "share": 0.2, "nitrogen": 0.1}, "what": "one periodic stack of amorphous Ba₀.₈Ga₀.₂O₀.₉₄N₀.₁ and GaN(0001), with two interfaces", "formula": "Ba40Ga130H18N126O55", "method": "Quenched from the melt with the learned potential PET-MAD, and partly relaxed in r²SCAN with the channel's inner planes held. The barriers use this stack's line-up, HSE06 edges for the channel, and dielectric-dependent PBE0 edges for the vibrating glass. The channel is two mirrored halves, whose backs are capped with hydrogen and face each other across a gap.", "check_against_measurements": {"summary": "Barriers for holes were compared with 18 photoemission values from three groups, mostly of simple oxides on GaN. A change of insulator within one group's values was 0.63 eV off, against 1.03 eV for predicting no change, but among the metal oxides alone it was hardly better than predicting no change. Barriers for electrons failed the same check (1.6 eV off, no better than no change), and oxynitrides, the interface's own dipole and the other properties are unchecked.", "properties": {"barrier for holes": {"bar": "missed, with an error in a change of 0.63 eV, where 0.5 was allowed and predicting no change gives 1.03", "least_change_taken_as_resolved": "0.65 eV"}}, "failed": {"barrier for electrons": "an error in a change of 1.63 eV, against a bar of 0.50 and 1.60 for predicting no change"}}, "known_limit": "Against 12 measured cases on GaN and SiC, ten of this method's conduction edges were within about 0.8 eV, as often high as low. MgO's was about 3 eV too low, and that of an oxide of Al and Ti 1.5 eV too high. So a change in the barrier for electrons between insulators was no better than predicting none.", "caveats": ["By our own rule, a cell is partly crystallised if its cations' strongest Bragg peak is over half a perfect crystal's. Glassy ones have 0.15 to 0.4 of it, and some lie between.", "The hybrid's gaps of these glasses can miss those of real films by about 2 eV either way. Silica's is 9.9 eV against a measured 8.9 (Afanas'ev and Stesmans, 2000), and MgO's barriers on GaN are 2.3 eV for holes and 0.1 for electrons, against a measured 1.2 and 2.8 (Supardan and colleagues, 2019)."], "quench_ps": 13.8, "partly_crystallised": false, "strongest_bragg_peak_of_the_cations": 0.195, "barriers_ev": {"electrons": 0.052, "holes": -0.26}, "r2scan_gap_at_one_k_point_ev": 0.014, "largest_force_left_ev_angstrom": 0.581, "structure_from_learned_potential": {"lattice_angstrom": [[9.567, 5.524, 0.0], [-9.567, 5.524, 0.0], [0.0, 0.0, 52.948]], "sites_fractional": [["Ga", 0.0105, 0.5094, 0.5337], ["Ga", 0.1732, 0.8313, 0.5207], ["Ga", 0.9924, 0.9947, 0.5318], ["Ga", 0.1659, 0.3382, 0.5315], ["Ga", 0.3591, 0.6744, 0.5299], ["Ga", 0.3248, 0.1658, 0.5302], ["Ga", 0.4991, 0.4997, 0.5201], ["Ga", 0.6481, 0.8211, 0.5281], ["Ga", 0.4958, 0.0023, 0.5333], ["Ga", 0.6627, 0.3317, 0.5289], ["Ga", 0.8367, 0.6646, 0.5224], ["Ga", 0.8309, 0.1685, 0.5332], ["N", 0.1801, 0.6662, 0.5186], ["N", 0.3334, 0.0054, 0.5173], ["N", 0.1579, 0.1654, 0.519], ["N", 0.3322, 0.5002, 0.5164], ["N", 0.4999, 0.8461, 0.5158], ["N", 0.4942, 0.3296, 0.5166], ["N", 0.6704, 0.6668, 0.5166], ["N", 0.8241, 0.9931, 0.52], ["N", 0.6647, 0.1659, 0.5189], ["N", 0.8367, 0.4979, 0.5184], ["N", 0.0032, 0.8327, 0.5173], ["N", 0.9983, 0.3371, 0.5199], ["Ga", 0.1677, 0.6627, 0.4803], ["Ga", 0.3375, 0.0038, 0.4799], ["Ga", 0.1656, 0.1671, 0.4815], ["Ga", 0.3293, 0.4993, 0.4793], ["Ga", 0.4993, 0.8359, 0.4798], ["Ga", 0.4993, 0.3299, 0.4793], ["Ga", 0.6678, 0.6691, 0.4783], ["Ga", 0.8325, 0.0008, 0.4818], ["Ga", 0.6668, 0.1647, 0.4817], ["Ga", 0.8341, 0.4967, 0.4803], ["Ga", 0.0006, 0.8361, 0.4789], ["Ga", 0.9989, 0.3328, 0.4822], ["N", 0.0, 0.5, 0.4688], ["N", 0.1667, 0.8333, 0.4688], ["N", 0.0, 0.0, 0.4688], ["N", 0.1667, 0.3333, 0.4688], ["N", 0.3333, 0.6667, 0.4688], ["N", 0.3333, 0.1667, 0.4688], ["N", 0.5, 0.5, 0.4688], ["N", 0.6667, 0.8333, 0.4688], ["N", 0.5, 0.0, 0.4688], ["N", 0.6667, 0.3333, 0.4688], ["N", 0.8333, 0.6667, 0.4688], ["N", 0.8333, 0.1667, 0.4688], ["Ga", 0.0, 0.5, 0.4318], ["Ga", 0.1667, 0.8333, 0.4318], ["Ga", 0.0, 0.0, 0.4318], ["Ga", 0.1667, 0.3333, 0.4318], ["Ga", 0.3333, 0.6667, 0.4318], ["Ga", 0.3333, 0.1667, 0.4318], ["Ga", 0.5, 0.5, 0.4318], ["Ga", 0.6667, 0.8333, 0.4318], ["Ga", 0.5, 0.0, 0.4318], ["Ga", 0.6667, 0.3333, 0.4318], ["Ga", 0.8333, 0.6667, 0.4318], ["Ga", 0.8333, 0.1667, 0.4318], ["N", 0.1667, 0.6667, 0.4197], ["N", 0.3333, 1.0, 0.4197], ["N", 0.1667, 0.1667, 0.4197], ["N", 0.3333, 0.5, 0.4197], ["N", 0.5, 0.8333, 0.4197], ["N", 0.5, 0.3333, 0.4197], ["N", 0.6667, 0.6667, 0.4197], ["N", 0.8333, 1.0, 0.4197], ["N", 0.6667, 0.1667, 0.4197], ["N", 0.8333, 0.5, 0.4197], ["N", 0.0, 0.8333, 0.4197], ["N", 1.0, 0.3333, 0.4197], ["Ga", 0.1667, 0.6667, 0.3828], ["Ga", 0.3333, 1.0, 0.3828], ["Ga", 0.1667, 0.1667, 0.3828], ["Ga", 0.3333, 0.5, 0.3828], ["Ga", 0.5, 0.8333, 0.3828], ["Ga", 0.5, 0.3333, 0.3828], ["Ga", 0.6667, 0.6667, 0.3828], ["Ga", 0.8333, 1.0, 0.3828], ["Ga", 0.6667, 0.1667, 0.3828], ["Ga", 0.8333, 0.5, 0.3828], ["Ga", 0.0, 0.8333, 0.3828], ["Ga", 1.0, 0.3333, 0.3828], ["N", 0.0, 0.5, 0.3707], ["N", 0.1667, 0.8333, 0.3707], ["N", 0.0, 0.0, 0.3707], ["N", 0.1667, 0.3333, 0.3707], ["N", 0.3333, 0.6667, 0.3707], ["N", 0.3333, 0.1667, 0.3707], ["N", 0.5, 0.5, 0.3707], ["N", 0.6667, 0.8333, 0.3707], ["N", 0.5, 0.0, 0.3707], ["N", 0.6667, 0.3333, 0.3707], ["N", 0.8333, 0.6667, 0.3707], ["N", 0.8333, 0.1667, 0.3707], ["Ga", 0.0, 0.5, 0.3337], ["Ga", 0.1667, 0.8333, 0.3337], ["Ga", 0.0, 0.0, 0.3337], ["Ga", 0.1667, 0.3333, 0.3337], ["Ga", 0.3333, 0.6667, 0.3337], ["Ga", 0.3333, 0.1667, 0.3337], ["Ga", 0.5, 0.5, 0.3337], ["Ga", 0.6667, 0.8333, 0.3337], ["Ga", 0.5, 0.0, 0.3337], ["Ga", 0.6667, 0.3333, 0.3337], ["Ga", 0.8333, 0.6667, 0.3337], ["Ga", 0.8333, 0.1667, 0.3337], ["N", 0.1667, 0.6667, 0.3216], ["N", 0.3333, 1.0, 0.3216], ["N", 0.1667, 0.1667, 0.3216], ["N", 0.3333, 0.5, 0.3216], ["N", 0.5, 0.8333, 0.3216], ["N", 0.5, 0.3333, 0.3216], ["N", 0.6667, 0.6667, 0.3216], ["N", 0.8333, 1.0, 0.3216], ["N", 0.6667, 0.1667, 0.3216], ["N", 0.8333, 0.5, 0.3216], ["N", 0.0, 0.8333, 0.3216], ["N", 1.0, 0.3333, 0.3216], ["H", 0.3333, 1.0, 0.3024], ["H", 0.1667, 0.1667, 0.3024], ["H", 0.3333, 0.5, 0.3024], ["H", 0.5, 0.8333, 0.3024], ["H", 0.6667, 0.6667, 0.3024], ["H", 0.6667, 0.1667, 0.3024], ["H", 0.8333, 0.5, 0.3024], ["H", 0.0, 0.8333, 0.3024], ["H", 1.0, 0.3333, 0.3024], ["Ga", 0.0036, 0.4997, 0.0079], ["Ga", 0.1646, 0.8259, 0.999], ["Ga", 0.0028, 0.0097, 0.9975], ["Ga", 0.1731, 0.3393, 0.9974], ["Ga", 0.3378, 0.6675, 0.0113], ["Ga", 0.3375, 0.1686, 0.0005], ["Ga", 0.502, 0.5012, 0.0011], ["Ga", 0.6722, 0.8336, 0.9975], ["Ga", 0.4936, 0.9949, 0.9974], ["Ga", 0.6746, 0.3502, 0.9991], ["Ga", 0.8368, 0.6691, 0.0063], ["Ga", 0.8333, 0.1678, 0.9968], ["N", 0.1692, 0.6669, 0.0142], ["N", 0.3292, 0.9952, 0.0113], ["N", 0.1693, 0.1712, 0.0114], ["N", 0.3342, 0.4985, 0.0136], ["N", 0.5063, 0.8361, 0.0121], ["N", 0.5044, 0.3364, 0.0127], ["N", 0.6692, 0.6677, 0.0124], ["N", 0.8337, 0.0028, 0.0106], ["N", 0.6658, 0.1708, 0.0088], ["N", 0.8413, 0.5059, 0.0146], ["N", 0.0029, 0.8401, 0.0109], ["N", 0.0018, 0.3314, 0.0113], ["Ga", 0.1658, 0.6685, 0.0517], ["Ga", 0.3336, 0.0001, 0.0485], ["Ga", 0.167, 0.1667, 0.0484], ["Ga", 0.3327, 0.4954, 0.0506], ["Ga", 0.5056, 0.8387, 0.0499], ["Ga", 0.5004, 0.3329, 0.0493], ["Ga", 0.6653, 0.6672, 0.0498], ["Ga", 0.834, 0.0006, 0.048], ["Ga", 0.6669, 0.1673, 0.0475], ["Ga", 0.8318, 0.499, 0.0514], ["Ga", 0.0024, 0.8371, 0.0492], ["Ga", 0.0001, 0.3295, 0.0494], ["N", 0.0, 0.5, 0.0611], ["N", 0.1667, 0.8333, 0.0611], ["N", 0.0, 0.0, 0.0611], ["N", 0.1667, 0.3333, 0.0611], ["N", 0.3333, 0.6667, 0.0611], ["N", 0.3333, 0.1667, 0.0611], ["N", 0.5, 0.5, 0.0611], ["N", 0.6667, 0.8333, 0.0611], ["N", 0.5, 0.0, 0.0611], ["N", 0.6667, 0.3333, 0.0611], ["N", 0.8333, 0.6667, 0.0611], ["N", 0.8333, 0.1667, 0.0611], ["Ga", 0.0, 0.5, 0.0981], ["Ga", 0.1667, 0.8333, 0.0981], ["Ga", 0.0, 0.0, 0.0981], ["Ga", 0.1667, 0.3333, 0.0981], ["Ga", 0.3333, 0.6667, 0.0981], ["Ga", 0.3333, 0.1667, 0.0981], ["Ga", 0.5, 0.5, 0.0981], ["Ga", 0.6667, 0.8333, 0.0981], ["Ga", 0.5, 0.0, 0.0981], ["Ga", 0.6667, 0.3333, 0.0981], ["Ga", 0.8333, 0.6667, 0.0981], ["Ga", 0.8333, 0.1667, 0.0981], ["N", 0.1667, 0.6667, 0.1102], ["N", 0.3333, 1.0, 0.1102], ["N", 0.1667, 0.1667, 0.1102], ["N", 0.3333, 0.5, 0.1102], ["N", 0.5, 0.8333, 0.1102], ["N", 0.5, 0.3333, 0.1102], ["N", 0.6667, 0.6667, 0.1102], ["N", 0.8333, 1.0, 0.1102], ["N", 0.6667, 0.1667, 0.1102], ["N", 0.8333, 0.5, 0.1102], ["N", 0.0, 0.8333, 0.1102], ["N", 1.0, 0.3333, 0.1102], ["Ga", 0.1667, 0.6667, 0.1472], ["Ga", 0.3333, 1.0, 0.1472], ["Ga", 0.1667, 0.1667, 0.1472], ["Ga", 0.3333, 0.5, 0.1472], ["Ga", 0.5, 0.8333, 0.1472], ["Ga", 0.5, 0.3333, 0.1472], ["Ga", 0.6667, 0.6667, 0.1472], ["Ga", 0.8333, 1.0, 0.1472], ["Ga", 0.6667, 0.1667, 0.1472], ["Ga", 0.8333, 0.5, 0.1472], ["Ga", 0.0, 0.8333, 0.1472], ["Ga", 1.0, 0.3333, 0.1472], ["N", 0.0, 0.5, 0.1592], ["N", 0.1667, 0.8333, 0.1592], ["N", 0.0, 0.0, 0.1592], ["N", 0.1667, 0.3333, 0.1592], ["N", 0.3333, 0.6667, 0.1592], ["N", 0.3333, 0.1667, 0.1592], ["N", 0.5, 0.5, 0.1592], ["N", 0.6667, 0.8333, 0.1592], ["N", 0.5, 0.0, 0.1592], ["N", 0.6667, 0.3333, 0.1592], ["N", 0.8333, 0.6667, 0.1592], ["N", 0.8333, 0.1667, 0.1592], ["Ga", 0.0, 0.5, 0.1962], ["Ga", 0.1667, 0.8333, 0.1962], ["Ga", 0.0, 0.0, 0.1962], ["Ga", 0.1667, 0.3333, 0.1962], ["Ga", 0.3333, 0.6667, 0.1962], ["Ga", 0.3333, 0.1667, 0.1962], ["Ga", 0.5, 0.5, 0.1962], ["Ga", 0.6667, 0.8333, 0.1962], ["Ga", 0.5, 0.0, 0.1962], ["Ga", 0.6667, 0.3333, 0.1962], ["Ga", 0.8333, 0.6667, 0.1962], ["Ga", 0.8333, 0.1667, 0.1962], ["N", 0.1667, 0.6667, 0.2083], ["N", 0.3333, 1.0, 0.2083], ["N", 0.1667, 0.1667, 0.2083], ["N", 0.3333, 0.5, 0.2083], ["N", 0.5, 0.8333, 0.2083], ["N", 0.5, 0.3333, 0.2083], ["N", 0.6667, 0.6667, 0.2083], ["N", 0.8333, 1.0, 0.2083], ["N", 0.6667, 0.1667, 0.2083], ["N", 0.8333, 0.5, 0.2083], ["N", 0.0, 0.8333, 0.2083], ["N", 1.0, 0.3333, 0.2083], ["H", 0.3333, 1.0, 0.2276], ["H", 0.1667, 0.1667, 0.2276], ["H", 0.3333, 0.5, 0.2276], ["H", 0.5, 0.8333, 0.2276], ["H", 0.6667, 0.6667, 0.2276], ["H", 0.6667, 0.1667, 0.2276], ["H", 0.8333, 0.5, 0.2276], ["H", 0.0, 0.8333, 0.2276], ["H", 1.0, 0.3333, 0.2276], ["O", 0.0174, 0.506, 0.6807], ["N", 0.8315, 0.5956, 0.7982], ["Ba", 0.5764, 0.3211, 0.7756], ["Ba", 0.2435, 0.7569, 0.683], ["O", 0.5712, 0.4636, 0.7401], ["Ba", 0.054, 0.9829, 0.8805], ["O", 0.1583, 0.7875, 0.7979], ["Ba", 0.3836, 0.0522, 0.6415], ["O", 0.1534, 0.034, 0.6209], ["O", 0.9396, 0.4574, 0.8409], ["Ga", 0.0027, 0.5322, 0.6464], ["Ba", 0.0392, 0.3353, 0.7128], ["O", 0.9166, 0.725, 0.7323], ["O", 0.0316, 0.5675, 0.5666], ["O", 0.7726, 0.9617, 0.6304], ["O", 0.6592, 0.8046, 0.9638], ["Ga", 0.8156, 0.4516, 0.8179], ["N", 0.3289, 0.6999, 0.7346], ["O", 0.776, 0.4237, 0.9049], ["Ba", 0.1807, 0.6469, 0.8525], ["O", 0.4822, 0.7438, 0.8522], ["N", 0.1885, 0.3576, 0.9613], ["O", 0.3569, 0.1852, 0.9659], ["O", 0.1772, 0.9538, 0.6808], ["O", 0.964, 0.7886, 0.912], ["Ba", 0.5815, 0.4751, 0.6439], ["O", 0.187, 0.1996, 0.7247], ["Ba", 0.0334, 0.6209, 0.7593], ["Ba", 0.7717, 0.9445, 0.9251], ["Ba", 0.1633, 0.8999, 0.5821], ["O", 0.0157, 0.1872, 0.9136], ["O", 0.7765, 0.1242, 0.8388], ["O", 0.6475, 0.0852, 0.9035], ["Ba", 0.0877, 0.1202, 0.7688], ["Ga", 0.9872, 0.7693, 0.8108], ["Ga", 0.8593, 0.2571, 0.7621], ["O", 0.9597, 0.1518, 0.6807], ["Ba", 0.8272, 0.3905, 0.5931], ["Ba", 0.8622, 0.2659, 0.8833], ["Ga", 0.0253, 0.2027, 0.949], ["O", 0.1831, 0.6201, 0.8997], ["Ba", 0.1969, 0.2423, 0.6531], ["Ba", 0.268, 0.4396, 0.897], ["O", 0.3506, 0.4381, 0.6212], ["Ba", 0.8052, 0.1896, 0.6547], ["Ba", 0.403, 0.7067, 0.9511], ["O", 0.3278, 0.1645, 0.5654], ["O", 0.8233, 0.3608, 0.7388], ["Ba", 0.9978, 0.5671, 0.9333], ["Ba", 0.7664, 0.5147, 0.7083], ["Ba", 0.3562, 0.4728, 0.7537], ["Ba", 0.4371, 0.4891, 0.8268], ["Ba", 0.5239, 0.2887, 0.8833], ["Ba", 0.439, 0.9015, 0.8858], ["Ba", 0.2828, 0.0404, 0.8241], ["Ba", 0.8384, 0.6259, 0.8732], ["Ba", 0.6551, 0.9307, 0.5864], ["Ga", 0.6637, 0.1674, 0.8207], ["Ba", 0.2247, 0.5682, 0.6006], ["N", 0.5572, 0.9317, 0.6726], ["Ba", 0.0443, 0.1659, 0.5921], ["O", 0.2028, 0.3784, 0.5653], ["O", 0.5232, 0.719, 0.9093], ["O", 0.7247, 0.4314, 0.9675], ["Ga", 0.4949, 0.1655, 0.578], ["O", 0.0557, 0.3537, 0.7675], ["O", 0.7718, 0.8393, 0.8726], ["O", 0.6298, 0.3373, 0.5625], ["O", 0.4809, 0.5066, 0.9671], ["Ga", 0.6688, 0.8676, 0.6589], ["O", 0.8352, 0.5264, 0.639], ["Ba", 0.6743, 0.5797, 0.9366], ["O", 0.207, 0.4207, 0.849], ["O", 0.466, 0.9565, 0.9636], ["Ga", 0.5824, 0.7075, 0.8773], ["O", 0.5603, 0.5325, 0.8708], ["O", 0.1473, 0.71, 0.6356], ["O", 0.0097, 0.0316, 0.9623], ["O", 0.5073, 0.7046, 0.5554], ["O", 0.9817, 0.9555, 0.5654], ["O", 0.833, 0.1673, 0.5682], ["O", 0.502, 0.032, 0.8077], ["O", 0.6354, 0.3168, 0.8303], ["Ba", 0.3931, 0.8082, 0.7858], ["Ga", 0.347, 0.3367, 0.9528], ["Ba", 0.4443, 0.4265, 0.5801], ["Ba", 0.965, 0.8189, 0.6428], ["N", 0.333, 0.8139, 0.7339], ["O", 0.4369, 0.2691, 0.6693], ["O", 0.7902, 0.2863, 0.7939], ["O", 0.0113, 0.3906, 0.627], ["O", 0.5103, 0.6619, 0.7881], ["Ba", 0.9811, 0.952, 0.7047], ["Ba", 0.1801, 0.9629, 0.941], ["Ba", 0.6133, 0.9185, 0.719], ["O", 0.0391, 0.8115, 0.8444], ["O", 0.3181, 0.049, 0.8711], ["O", 0.3265, 0.2756, 0.7904], ["O", 0.5345, 0.2432, 0.6103], ["N", 0.4653, 0.9887, 0.569], ["Ba", 0.6229, 0.1958, 0.9443], ["O", 0.9522, 0.9104, 0.799], ["Ba", 0.0217, 0.2989, 0.8186], ["O", 0.8162, 0.082, 0.7504], ["Ba", 0.7217, 0.8814, 0.8277], ["Ba", 0.7493, 0.7241, 0.767], ["Ba", 0.3719, 0.1599, 0.7104], ["O", 0.737, 0.7605, 0.6726], ["O", 0.855, 0.185, 0.9615], ["O", 0.4158, 0.3462, 0.9208], ["O", 0.1259, 0.7579, 0.9667]]}, "structure_after_r2scan": {"lattice_angstrom": [[9.567, 5.524, 0.0], [-9.567, 5.524, 0.0], [0.0, 0.0, 52.948]], "sites_fractional": [["Ga", 0.0088, 0.5066, 0.5327], ["Ga", 0.1713, 0.8316, 0.5212], ["Ga", 0.9956, 0.9934, 0.5309], ["Ga", 0.1658, 0.3323, 0.5314], ["Ga", 0.3515, 0.6631, 0.5306], ["Ga", 0.3288, 0.1644, 0.5306], ["Ga", 0.4966, 0.5178, 0.5271], ["Ga", 0.6678, 0.8322, 0.5213], ["Ga", 0.4964, 0.9956, 0.5331], ["Ga", 0.6616, 0.3318, 0.5299], ["Ga", 0.8298, 0.6583, 0.5375], ["Ga", 0.8306, 0.1697, 0.5328], ["N", 0.1797, 0.667, 0.5182], ["N", 0.337, 0.0035, 0.5171], ["N", 0.1621, 0.1625, 0.5186], ["N", 0.3241, 0.4933, 0.5153], ["N", 0.5014, 0.8362, 0.5169], ["N", 0.4945, 0.3402, 0.519], ["N", 0.6718, 0.6675, 0.5165], ["N", 0.8343, 0.0034, 0.518], ["N", 0.6623, 0.1631, 0.5186], ["N", 0.8355, 0.4972, 0.5195], ["N", 0.9997, 0.8274, 0.5183], ["N", 0.9992, 0.334, 0.5195], ["Ga", 0.1676, 0.6628, 0.4806], ["Ga", 0.3366, 0.0033, 0.4802], ["Ga", 0.1665, 0.167, 0.4818], ["Ga", 0.3312, 0.4983, 0.4798], ["Ga", 0.4975, 0.8343, 0.4801], ["Ga", 0.4993, 0.334, 0.4815], ["Ga", 0.6685, 0.6643, 0.4799], ["Ga", 0.8363, 0.0041, 0.4806], ["Ga", 0.6667, 0.1662, 0.482], ["Ga", 0.834, 0.5001, 0.4825], ["Ga", 0.9964, 0.8319, 0.4811], ["Ga", 0.9998, 0.3337, 0.4824], ["N", 0.0, 0.5, 0.4688], ["N", 0.1667, 0.8333, 0.4688], ["N", 0.0, 0.0, 0.4688], ["N", 0.1667, 0.3333, 0.4688], ["N", 0.3333, 0.6667, 0.4688], ["N", 0.3333, 0.1667, 0.4688], ["N", 0.5, 0.5, 0.4688], ["N", 0.6667, 0.8333, 0.4688], ["N", 0.5, 0.0, 0.4688], ["N", 0.6667, 0.3333, 0.4688], ["N", 0.8333, 0.6667, 0.4688], ["N", 0.8333, 0.1667, 0.4688], ["Ga", 0.0, 0.5, 0.4318], ["Ga", 0.1667, 0.8333, 0.4318], ["Ga", 0.0, 0.0, 0.4318], ["Ga", 0.1667, 0.3333, 0.4318], ["Ga", 0.3333, 0.6667, 0.4318], ["Ga", 0.3333, 0.1667, 0.4318], ["Ga", 0.5, 0.5, 0.4318], ["Ga", 0.6667, 0.8333, 0.4318], ["Ga", 0.5, 0.0, 0.4318], ["Ga", 0.6667, 0.3333, 0.4318], ["Ga", 0.8333, 0.6667, 0.4318], ["Ga", 0.8333, 0.1667, 0.4318], ["N", 0.1667, 0.6667, 0.4197], ["N", 0.3333, 1.0, 0.4197], ["N", 0.1667, 0.1667, 0.4197], ["N", 0.3333, 0.5, 0.4197], ["N", 0.5, 0.8333, 0.4197], ["N", 0.5, 0.3333, 0.4197], ["N", 0.6667, 0.6667, 0.4197], ["N", 0.8333, 1.0, 0.4197], ["N", 0.6667, 0.1667, 0.4197], ["N", 0.8333, 0.5, 0.4197], ["N", 0.0, 0.8333, 0.4197], ["N", 1.0, 0.3333, 0.4197], ["Ga", 0.1667, 0.6667, 0.3828], ["Ga", 0.3333, 1.0, 0.3828], ["Ga", 0.1667, 0.1667, 0.3828], ["Ga", 0.3333, 0.5, 0.3828], ["Ga", 0.5, 0.8333, 0.3828], ["Ga", 0.5, 0.3333, 0.3828], ["Ga", 0.6667, 0.6667, 0.3828], ["Ga", 0.8333, 1.0, 0.3828], ["Ga", 0.6667, 0.1667, 0.3828], ["Ga", 0.8333, 0.5, 0.3828], ["Ga", 0.0, 0.8333, 0.3828], ["Ga", 1.0, 0.3333, 0.3828], ["N", 0.0, 0.5, 0.3707], ["N", 0.1667, 0.8333, 0.3707], ["N", 0.0, 0.0, 0.3707], ["N", 0.1667, 0.3333, 0.3707], ["N", 0.3333, 0.6667, 0.3707], ["N", 0.3333, 0.1667, 0.3707], ["N", 0.5, 0.5, 0.3707], ["N", 0.6667, 0.8333, 0.3707], ["N", 0.5, 0.0, 0.3707], ["N", 0.6667, 0.3333, 0.3707], ["N", 0.8333, 0.6667, 0.3707], ["N", 0.8333, 0.1667, 0.3707], ["Ga", 0.0, 0.5, 0.3337], ["Ga", 0.1667, 0.8333, 0.3337], ["Ga", 0.0, 0.0, 0.3337], ["Ga", 0.1667, 0.3333, 0.3337], ["Ga", 0.3333, 0.6667, 0.3337], ["Ga", 0.3333, 0.1667, 0.3337], ["Ga", 0.5, 0.5, 0.3337], ["Ga", 0.6667, 0.8333, 0.3337], ["Ga", 0.5, 0.0, 0.3337], ["Ga", 0.6667, 0.3333, 0.3337], ["Ga", 0.8333, 0.6667, 0.3337], ["Ga", 0.8333, 0.1667, 0.3337], ["N", 0.1667, 0.6667, 0.3216], ["N", 0.3333, 1.0, 0.3216], ["N", 0.1667, 0.1667, 0.3216], ["N", 0.3333, 0.5, 0.3216], ["N", 0.5, 0.8333, 0.3216], ["N", 0.5, 0.3333, 0.3216], ["N", 0.6667, 0.6667, 0.3216], ["N", 0.8333, 1.0, 0.3216], ["N", 0.6667, 0.1667, 0.3216], ["N", 0.8333, 0.5, 0.3216], ["N", 0.0, 0.8333, 0.3216], ["N", 1.0, 0.3333, 0.3216], ["H", 0.3333, 1.0, 0.3024], ["H", 0.1667, 0.1667, 0.3024], ["H", 0.3333, 0.5, 0.3024], ["H", 0.5, 0.8333, 0.3024], ["H", 0.6667, 0.6667, 0.3024], ["H", 0.6667, 0.1667, 0.3024], ["H", 0.8333, 0.5, 0.3024], ["H", 0.0, 0.8333, 0.3024], ["H", 1.0, 0.3333, 0.3024], ["Ga", 0.0042, 0.4989, 0.9994], ["Ga", 0.1668, 0.83, 0.9975], ["Ga", 0.9987, 0.0046, 0.9974], ["Ga", 0.1689, 0.3369, 0.9981], ["Ga", 0.3353, 0.6674, 0.0115], ["Ga", 0.3371, 0.1685, 0.0006], ["Ga", 0.503, 0.505, 0.0006], ["Ga", 0.6709, 0.8308, 0.9982], ["Ga", 0.4999, 0.9997, 0.9968], ["Ga", 0.6801, 0.3602, 0.0021], ["Ga", 0.8265, 0.6485, 0.9997], ["Ga", 0.8344, 0.1712, 0.9978], ["N", 0.168, 0.6686, 0.0131], ["N", 0.3335, 0.9979, 0.011], ["N", 0.168, 0.1679, 0.0115], ["N", 0.3333, 0.4985, 0.0136], ["N", 0.5052, 0.8369, 0.0121], ["N", 0.5033, 0.3383, 0.0127], ["N", 0.6704, 0.6668, 0.0125], ["N", 0.8318, 0.0025, 0.0109], ["N", 0.667, 0.1757, 0.0092], ["N", 0.8485, 0.5044, 0.0158], ["N", 0.9957, 0.8306, 0.0088], ["N", 0.0023, 0.3312, 0.0119], ["Ga", 0.1623, 0.6667, 0.0501], ["Ga", 0.3332, 0.9993, 0.0481], ["Ga", 0.1661, 0.1663, 0.0483], ["Ga", 0.3326, 0.4953, 0.0504], ["Ga", 0.5054, 0.8385, 0.0496], ["Ga", 0.5, 0.3335, 0.0493], ["Ga", 0.6677, 0.6671, 0.0489], ["Ga", 0.834, 0.001, 0.0479], ["Ga", 0.6674, 0.1684, 0.0476], ["Ga", 0.8351, 0.5009, 0.051], ["Ga", 0.9988, 0.8331, 0.0474], ["Ga", 0.0001, 0.3329, 0.0485], ["N", 0.0, 0.5, 0.0611], ["N", 0.1667, 0.8333, 0.0611], ["N", 0.0, 0.0, 0.0611], ["N", 0.1667, 0.3333, 0.0611], ["N", 0.3333, 0.6667, 0.0611], ["N", 0.3333, 0.1667, 0.0611], ["N", 0.5, 0.5, 0.0611], ["N", 0.6667, 0.8333, 0.0611], ["N", 0.5, 0.0, 0.0611], ["N", 0.6667, 0.3333, 0.0611], ["N", 0.8333, 0.6667, 0.0611], ["N", 0.8333, 0.1667, 0.0611], ["Ga", 0.0, 0.5, 0.0981], ["Ga", 0.1667, 0.8333, 0.0981], ["Ga", 0.0, 0.0, 0.0981], ["Ga", 0.1667, 0.3333, 0.0981], ["Ga", 0.3333, 0.6667, 0.0981], ["Ga", 0.3333, 0.1667, 0.0981], ["Ga", 0.5, 0.5, 0.0981], ["Ga", 0.6667, 0.8333, 0.0981], ["Ga", 0.5, 0.0, 0.0981], ["Ga", 0.6667, 0.3333, 0.0981], ["Ga", 0.8333, 0.6667, 0.0981], ["Ga", 0.8333, 0.1667, 0.0981], ["N", 0.1667, 0.6667, 0.1102], ["N", 0.3333, 1.0, 0.1102], ["N", 0.1667, 0.1667, 0.1102], ["N", 0.3333, 0.5, 0.1102], ["N", 0.5, 0.8333, 0.1102], ["N", 0.5, 0.3333, 0.1102], ["N", 0.6667, 0.6667, 0.1102], ["N", 0.8333, 1.0, 0.1102], ["N", 0.6667, 0.1667, 0.1102], ["N", 0.8333, 0.5, 0.1102], ["N", 0.0, 0.8333, 0.1102], ["N", 1.0, 0.3333, 0.1102], ["Ga", 0.1667, 0.6667, 0.1472], ["Ga", 0.3333, 1.0, 0.1472], ["Ga", 0.1667, 0.1667, 0.1472], ["Ga", 0.3333, 0.5, 0.1472], ["Ga", 0.5, 0.8333, 0.1472], ["Ga", 0.5, 0.3333, 0.1472], ["Ga", 0.6667, 0.6667, 0.1472], ["Ga", 0.8333, 1.0, 0.1472], ["Ga", 0.6667, 0.1667, 0.1472], ["Ga", 0.8333, 0.5, 0.1472], ["Ga", 0.0, 0.8333, 0.1472], ["Ga", 1.0, 0.3333, 0.1472], ["N", 0.0, 0.5, 0.1592], ["N", 0.1667, 0.8333, 0.1592], ["N", 0.0, 0.0, 0.1592], ["N", 0.1667, 0.3333, 0.1592], ["N", 0.3333, 0.6667, 0.1592], ["N", 0.3333, 0.1667, 0.1592], ["N", 0.5, 0.5, 0.1592], ["N", 0.6667, 0.8333, 0.1592], ["N", 0.5, 0.0, 0.1592], ["N", 0.6667, 0.3333, 0.1592], ["N", 0.8333, 0.6667, 0.1592], ["N", 0.8333, 0.1667, 0.1592], ["Ga", 0.0, 0.5, 0.1962], ["Ga", 0.1667, 0.8333, 0.1962], ["Ga", 0.0, 0.0, 0.1962], ["Ga", 0.1667, 0.3333, 0.1962], ["Ga", 0.3333, 0.6667, 0.1962], ["Ga", 0.3333, 0.1667, 0.1962], ["Ga", 0.5, 0.5, 0.1962], ["Ga", 0.6667, 0.8333, 0.1962], ["Ga", 0.5, 0.0, 0.1962], ["Ga", 0.6667, 0.3333, 0.1962], ["Ga", 0.8333, 0.6667, 0.1962], ["Ga", 0.8333, 0.1667, 0.1962], ["N", 0.1667, 0.6667, 0.2083], ["N", 0.3333, 1.0, 0.2083], ["N", 0.1667, 0.1667, 0.2083], ["N", 0.3333, 0.5, 0.2083], ["N", 0.5, 0.8333, 0.2083], ["N", 0.5, 0.3333, 0.2083], ["N", 0.6667, 0.6667, 0.2083], ["N", 0.8333, 1.0, 0.2083], ["N", 0.6667, 0.1667, 0.2083], ["N", 0.8333, 0.5, 0.2083], ["N", 0.0, 0.8333, 0.2083], ["N", 1.0, 0.3333, 0.2083], ["H", 0.3333, 1.0, 0.2276], ["H", 0.1667, 0.1667, 0.2276], ["H", 0.3333, 0.5, 0.2276], ["H", 0.5, 0.8333, 0.2276], ["H", 0.6667, 0.6667, 0.2276], ["H", 0.6667, 0.1667, 0.2276], ["H", 0.8333, 0.5, 0.2276], ["H", 0.0, 0.8333, 0.2276], ["H", 1.0, 0.3333, 0.2276], ["O", 0.0445, 0.4649, 0.678], ["N", 0.8089, 0.6037, 0.7986], ["Ba", 0.5267, 0.3084, 0.7777], ["Ba", 0.2493, 0.7209, 0.6823], ["O", 0.5348, 0.4807, 0.7473], ["Ba", 0.0112, 0.9793, 0.8809], ["O", 0.13, 0.8133, 0.7953], ["Ba", 0.3497, 0.0153, 0.6414], ["O", 0.1307, 0.0068, 0.6217], ["O", 0.9177, 0.4623, 0.8409], ["Ga", 0.0036, 0.4899, 0.6453], ["Ba", 0.999, 0.2955, 0.713], ["O", 0.8579, 0.7121, 0.7341], ["O", 0.0498, 0.5511, 0.5662], ["O", 0.7362, 0.9243, 0.6278], ["O", 0.6511, 0.7998, 0.9646], ["Ga", 0.7949, 0.4585, 0.8175], ["N", 0.3257, 0.7361, 0.7357], ["O", 0.7593, 0.4336, 0.9066], ["Ba", 0.16, 0.649, 0.853], ["O", 0.4471, 0.744, 0.8561], ["N", 0.1809, 0.3544, 0.962], ["O", 0.358, 0.1892, 0.9661], ["O", 0.1361, 0.8982, 0.6798], ["O", 0.9439, 0.7856, 0.9117], ["Ba", 0.5737, 0.4292, 0.6443], ["O", 0.1272, 0.1435, 0.7238], ["Ba", 0.9937, 0.6211, 0.7589], ["Ba", 0.7302, 0.97, 0.9298], ["Ba", 0.1328, 0.8841, 0.5809], ["O", 0.9938, 0.185, 0.9146], ["O", 0.751, 0.1335, 0.8418], ["O", 0.6136, 0.1086, 0.9055], ["Ba", 0.0533, 0.1103, 0.7693], ["Ga", 0.9595, 0.7787, 0.8112], ["Ga", 0.8314, 0.2659, 0.7641], ["O", 0.8743, 0.101, 0.6846], ["Ba", 0.8331, 0.3884, 0.5911], ["Ba", 0.8438, 0.2766, 0.8848], ["Ga", 0.0154, 0.2044, 0.9496], ["O", 0.1757, 0.6316, 0.9009], ["Ba", 0.1839, 0.2368, 0.6531], ["Ba", 0.2485, 0.44, 0.8989], ["O", 0.3479, 0.4126, 0.6236], ["Ba", 0.766, 0.1523, 0.6491], ["Ba", 0.3819, 0.7102, 0.953], ["O", 0.3248, 0.1382, 0.5655], ["O", 0.7814, 0.3593, 0.741], ["Ba", 0.9896, 0.5977, 0.9328], ["Ba", 0.6916, 0.4958, 0.7126], ["Ba", 0.3194, 0.4994, 0.7572], ["Ba", 0.4039, 0.4884, 0.8289], ["Ba", 0.5017, 0.2858, 0.8837], ["Ba", 0.4032, 0.9009, 0.8898], ["Ba", 0.2496, 0.0442, 0.827], ["Ba", 0.8082, 0.6216, 0.8716], ["Ba", 0.6622, 0.8975, 0.5818], ["Ga", 0.6387, 0.1788, 0.824], ["Ba", 0.2333, 0.5587, 0.5982], ["N", 0.526, 0.8829, 0.6711], ["Ba", 0.0319, 0.1611, 0.5936], ["O", 0.2007, 0.3523, 0.5653], ["O", 0.5073, 0.7274, 0.912], ["O", 0.741, 0.5051, 0.973], ["Ga", 0.4908, 0.1344, 0.5788], ["O", 0.0276, 0.3682, 0.7693], ["O", 0.7415, 0.8357, 0.8721], ["O", 0.6217, 0.3068, 0.5639], ["O", 0.4731, 0.508, 0.9669], ["Ga", 0.6422, 0.8267, 0.6569], ["O", 0.8274, 0.4719, 0.6411], ["Ba", 0.6617, 0.6076, 0.934], ["O", 0.1732, 0.4131, 0.8517], ["O", 0.5028, 0.9786, 0.9626], ["Ga", 0.555, 0.7106, 0.8792], ["O", 0.5281, 0.5329, 0.8735], ["O", 0.133, 0.6715, 0.6337], ["O", 0.0008, 0.0339, 0.9627], ["O", 0.4635, 0.6365, 0.5562], ["O", 0.972, 0.964, 0.5647], ["O", 0.8267, 0.1584, 0.5675], ["O", 0.473, 0.0392, 0.8132], ["O", 0.6167, 0.3325, 0.8327], ["Ba", 0.3687, 0.8391, 0.7832], ["Ga", 0.3397, 0.3388, 0.9534], ["Ba", 0.4375, 0.3937, 0.5821], ["Ba", 0.9548, 0.7706, 0.6428], ["N", 0.3327, 0.852, 0.7298], ["O", 0.4078, 0.2316, 0.6712], ["O", 0.7587, 0.2886, 0.7959], ["O", 0.0058, 0.3501, 0.6248], ["O", 0.4658, 0.6701, 0.7925], ["Ba", 0.9336, 0.9129, 0.7013], ["Ba", 0.1721, 0.9877, 0.9374], ["Ba", 0.6129, 0.9634, 0.7163], ["O", 0.0171, 0.8091, 0.8448], ["O", 0.2819, 0.0472, 0.8761], ["O", 0.2857, 0.2691, 0.7956], ["O", 0.5217, 0.2054, 0.6117], ["N", 0.4673, 0.9627, 0.5683], ["Ba", 0.6173, 0.2326, 0.9456], ["O", 0.9139, 0.9177, 0.8029], ["Ba", 0.9947, 0.2938, 0.8194], ["O", 0.7969, 0.0907, 0.7545], ["Ba", 0.675, 0.8858, 0.8285], ["Ba", 0.7072, 0.7256, 0.7695], ["Ba", 0.3077, 0.0814, 0.7105], ["O", 0.7121, 0.7141, 0.6678], ["O", 0.8475, 0.1898, 0.9626], ["O", 0.3971, 0.3393, 0.9211], ["O", 0.1648, 0.7989, 0.9636]]}, "definitions": "The barrier for holes is the channel's valence edge less the insulator's, and that for electrons is the insulator's conduction edge less the channel's. By our own rule, the glass's valence edge passes over one filled level for every 20 anions, which in oxides usually puts it 0.2 to 0.7 eV under the highest, and with nitrogen can put it further. Its conduction edge passes over up to as many empty levels that are spread over fewer than ten atoms.", "run_times": ["r²SCAN and HSE06 on the channel's crystal (4 atoms): 11 s on 16 vCPUs (Intel Xeon).", "melt, quench and vibrations of the glass with PET-MAD, 6 runs (94 atoms): 1,491 to 1,587 s each on 4 vCPUs (AMD EPYC).", "r²SCAN relaxation of the glass in the DFT code, 6 runs (94 atoms): 520 to 1,796 s each on 16 vCPUs (Intel Xeon).", "levels of the glass in the DFT code, once with HSE06 and twice with dielectric-dependent PBE0, 6 runs (94 atoms): 467 to 1,024 s each on 16 vCPUs (Intel Xeon).", "melt and quench of the insulator on the channel with PET-MAD, 10 runs (279 atoms): 1,091 to 1,569 s each on 16 vCPUs (AMD EPYC).", "r²SCAN relaxation of the stack in the DFT code, 10 runs (369 atoms): 704 to 2,047 s each on 16 vCPUs (AMD EPYC, Intel Xeon)."]}